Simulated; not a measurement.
{"formula": "MgV2(PO4)2(OH)2", "space_group": "P-1", "property": "band gap", "method": {"name": "HSE06, without phonons or spin–orbit coupling", "program": "dft", "known_error": "In our tests on seven magnetic oxides of Ti or V, HSE06's gap was 0.9 to 2.2 eV wider than the measured one."}, "notes": ["Whether the gap is direct is judged in the zone of the magnetic cell, which is twice as large as the crystal's primitive cell and folds its bands.", "Excitations within a partly filled d shell can absorb light far below this gap.", "The remaining notes are on the crystal's structure and ground state.", "r²SCAN+U can choose the wrong magnetic order, or give one to a crystal that really has none."], "caution": "The crystal's structure or ground state is in some doubt; see the notes after the results.", "values": {"band_gap_eV": 3.24, "gap_type": "indirect", "least_direct_gap_eV": 3.29, "sizes_of_the_largest_moments_within_atomic_spheres_μB": {"V": 1.56}}, "structure": {"cell": {"a": 5.155, "b": 5.377, "c": 7.276, "alpha": 110.49, "beta": 108.04, "gamma": 92.38}, "sites": [["Mg", "1a", 0, 0, 0], ["V", "1c", 0, 0.5, 0], ["V", "1f", 0.5, 0, 0.5], ["H", "2i", 0.0149, 0.1274, 0.6898], ["P", "2i", 0.3867, 0.601, 0.746], ["O", "2i", 0.1251, 0.8656, 0.2447], ["O", "2i", 0.2005, 0.6903, 0.8811], ["O", "2i", 0.3076, 0.3164, 0.1033], ["O", "2i", 0.3176, 0.2943, 0.6368], ["O", "2i", 0.3407, 0.7522, 0.6007]], "relaxed_in": "r²SCAN+U (U = 1 eV on V)", "starting_structure": "a calculated one from the Materials Project"}, "ground_state": {"method": "r²SCAN+U", "program": "dft", "energy_above_hull_meV_per_atom": 0, "band_gap_eV": 1.6, "magnetic_order": "antiferromagnetic", "kind_of_order_is_decided_in_this_method": false}, "notes_on_the_results": {"notes": ["The remaining notes are on the crystal's structure and ground state.", "Learned potentials relaxed some other structures of this formula and put them higher, and DFT didn't calculate them, so one may still be lower.", "The magnetic order is undecided, since the lowest states are too close to rank with confidence.", "The gap depends on the order: in r²SCAN+U and on the same k-points, another state, with a net moment of 4.0 μB per formula unit, has a gap that is 0.21 eV narrower."]}, "run_times": {"this_property": ["HSE06 single point with band energies (34 atoms, 3×3×3 k-mesh, bands at 10 k-points, spin-polarised): 2.8 min on 16 vCPUs (Intel Xeon)."]}}